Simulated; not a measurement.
{"material": "amorphous SiO₂/largely crystalline HfO₂ with an oxide layer of 75% Pa and 25% Ga", "family": "dipole layers between amorphous silica and largely crystalline hafnia", "design": {"dopant": "Pa", "codopant": "Ga", "share": 25}, "added_cations_1e14_per_cm2": {"Ga": 1.81, "Pa": 5.44}, "method": "Learned potentials made this structure. NEP89 quenched the two films, and PET-MAD relaxed them, and then, with every mass set to 25 u, melted the middle of the stack at 5000 K, held it at 3200 K for 4.5 ps, cooled it to 1400 K in 9 ps and then to 100 K, and relaxed it. r²SCAN at 500 eV (PAW, Γ point, dipole correction) then relaxed it for up to 12 steps, towards 0.12 eV/Å. Atoms tagged 0 stayed where the potentials put them, and those tagged 2 moved as one body. The undoped stacks' and crystalline oxides' values were calculated beforehand in the DFT code, with the same PAW files. A threshold shift is the vacuum step of a blank, which is the same stack with a layer of HfO₂, less this stack's.", "check_against_measurements": "This method missed its check: for six elements, differences between mean shifts were 0.32 V off, where 0.25 was allowed and predicting no change gives 0.44. That supports a large change's direction, and not its size. The other quantities are unchecked. No measured shift was compared for Ga. No measured shift was compared for Pa.", "limits": "There is no silicon channel, gate metal or fixed charge, and the layer was put at the interface by hand. The potentials have no explicit long-range electrostatics. PET-MAD's energies favour large dipoles more than r²SCAN's do, so it probably exaggerates differences between layers. The slab's free faces can set its gap. The melt's height is fixed by an assumed volume for each oxide, which the added thickness mostly repeats.", "note": "This is one small glass. Its step scatters from glass to glass by 0.6 to 1.2 V, depending on the layer, so only the mean of many is a prediction. A state's shares are as the DFT code divides it among the atoms, and another division would give other shares.", "zero_of_the_shifts": "The blank only adds HfO₂ to HfO₂, which should shift nothing, yet its vacuum step lies 0.26 ± 0.05 V from that of the stack with no layer, for an unknown cause. So the zero of these shifts is unsure by about that much, and those from the blank were mostly more negative than the measured ones. This layer's mean shift is negative from the blank and positive from the stack with no layer, so the calculation doesn't show which way it moves a threshold.", "threshold_shift_of_all_cells_V": {"mean": -0.136, "standard_error": 0.065, "cells": 128, "mean_from_the_stack_with_no_layer": 0.129}, "r2SCAN": {"vacuum_step_hafnia_less_silica_eV": -1.741, "slab_gap_eV": 3.263, "highest_filled_state_shares": {"Si": 0.03, "O": 0.93, "Hf": 0.0, "Ga": 0.01, "Pa": 0.03}, "lowest_empty_state_shares": {"Si": 0.0, "O": 0.12, "Hf": 0.0, "Ga": 0.0, "Pa": 0.87}, "threshold_shift_V": -0.091, "largest_force_left_eV_per_angstrom": 0.098, "dopants": {"Ga": {"effective_coordination_number": 3.88, "oxygen_bond_angstrom": 1.841, "share_of_its_oxygens_on_Si": 0.62, "share_of_its_oxygens_on_Hf": 0.25}, "Pa": {"effective_coordination_number": 5.25, "oxygen_bond_angstrom": 2.156, "share_of_its_oxygens_on_Si": 0.27, "share_of_its_oxygens_on_Hf": 0.41}}, "Si_O_Si_bridges": 42, "oxygens_on_one_Si": 12, "O_O_bonds": 0}, "structure_from_the_learned_potentials": {"cell_angstrom": [10.5, 10.5, 30.0], "elements": "Si O O O O Si O Si O O O O O O O O Si O O O O Si Si O Si Si Si Si O O O O O O O O O Si O O O Si Si O O O Si O Si Si Si Si O O Si O O O O O O O Si Si O O Si Si O Si O O Hf O O O Hf O O Hf O Hf Hf Hf O O O Hf Hf Hf O O O O O O O O O O O Hf O Hf Hf O O O Hf Hf O Hf O Hf O O O O O Hf Hf O O O O O Hf O O O O Hf Hf O Hf O O O O O O O Hf Hf O O O O Ga O O O Pa O O O Pa O O O Pa O O Pa Ga Pa O Pa O O", "tags": "11111001100110100000000001110111011111111100100110011011011010110000000121211111112121121212121212212222112111111121222221222111221221112222122211111111111111111111111111", "positions_angstrom": [[1.619, 9.413, 11.572], [5.661, 2.786, 17.454], [10.081, 8.812, 16.366], [2.06, 7.882, 11.355], [4.073, 0.286, 10.461], [8.188, 0.898, 7.056], [1.486, 5.811, 5.407], [3.86, 0.765, 11.985], [9.188, 5.069, 14.056], [5.612, 6.841, 7.404], [10.018, 4.666, 8.666], [8.129, 3.244, 10.402], [4.886, 9.61, 18.758], [2.063, 1.444, 8.027], [8.945, 9.035, 10.4], [3.98, 1.221, 6.078], [5.26, 0.381, 6.649], [0.76, 6.857, 7.722], [5.217, 0.581, 8.25], [10.128, 4.132, 6.16], [8.543, 2.496, 7.383], [6.962, 6.324, 8.202], [1.515, 7.2, 6.316], [6.756, 0.891, 6.244], [4.861, 9.972, 9.358], [1.894, 6.251, 11.523], [9.384, 2.248, 10.78], [7.095, 6.922, 15.899], [9.312, 0.175, 6.082], [3.399, 2.259, 12.248], [7.444, 5.117, 12.171], [0.72, 6.064, 12.654], [3.102, 7.544, 6.53], [8.819, 0.899, 11.485], [5.191, 0.347, 12.815], [2.736, 10.162, 12.516], [6.27, 9.408, 10.013], [0.157, 2.586, 13.497], [1.501, 10.288, 10.204], [10.35, 1.728, 9.535], [6.712, 5.455, 9.592], [7.896, 2.235, 15.066], [1.259, 4.335, 6.121], [4.125, 8.691, 8.665], [1.443, 5.723, 10.042], [7.865, 5.227, 7.337], [2.407, 1.551, 6.397], [0.172, 9.536, 12.309], [7.634, 4.872, 13.747], [0.943, 5.465, 8.544], [9.067, 4.085, 7.415], [7.742, 9.15, 9.342], [8.322, 6.433, 16.914], [0.387, 9.993, 7.946], [9.172, 9.842, 11.774], [9.313, 2.088, 14.288], [1.448, 0.438, 5.701], [5.706, 6.98, 16.735], [5.544, 3.689, 11.244], [7.754, 7.709, 8.635], [10.299, 2.94, 11.944], [8.077, 10.421, 8.401], [6.928, 4.356, 10.808], [0.272, 5.383, 14.05], [0.643, 8.482, 5.764], [5.111, 9.277, 6.325], [0.287, 9.986, 6.323], [4.492, 8.036, 7.208], [2.027, 2.975, 5.663], [0.948, 0.635, 8.947], [1.867, 4.512, 7.624], [7.103, 3.426, 14.331], [8.459, 9.715, 23.054], [8.224, 2.222, 16.684], [4.578, 9.708, 24.541], [5.986, 2.759, 20.681], [10.212, 0.816, 20.415], [6.592, 1.002, 19.159], [9.045, 0.498, 18.814], [2.203, 6.041, 19.034], [0.526, 7.02, 18.35], [4.652, 8.161, 20.418], [0.624, 0.953, 24.151], [2.535, 9.947, 19.02], [7.344, 0.966, 22.771], [8.756, 6.148, 20.818], [7.531, 8.324, 15.24], [5.876, 0.961, 24.165], [7.779, 6.23, 18.983], [3.216, 6.199, 23.06], [0.839, 9.475, 20.282], [1.77, 9.701, 24.579], [2.747, 9.846, 17.018], [4.579, 6.202, 24.542], [6.318, 4.816, 19.284], [1.771, 6.198, 24.579], [6.039, 9.73, 21.018], [7.024, 6.214, 24.593], [1.774, 2.699, 24.578], [4.872, 7.732, 14.007], [4.629, 4.458, 22.577], [0.627, 7.951, 24.156], [4.625, 0.956, 22.579], [0.626, 4.451, 24.155], [2.16, 2.72, 19.205], [4.91, 9.65, 15.628], [4.582, 2.71, 24.534], [3.548, 4.367, 18.902], [7.316, 2.963, 19.104], [10.227, 7.822, 20.395], [3.779, 6.206, 20.833], [4.991, 0.927, 20.525], [3.449, 9.868, 20.927], [10.123, 4.356, 20.425], [9.872, 0.965, 22.567], [3.44, 2.734, 20.936], [9.876, 7.96, 22.572], [4.629, 7.95, 22.582], [9.829, 9.714, 24.525], [5.875, 4.461, 24.167], [8.462, 6.214, 23.06], [7.129, 0.78, 15.001], [7.347, 7.962, 22.774], [7.024, 2.712, 24.587], [7.021, 9.712, 24.584], [8.804, 9.703, 20.982], [4.74, 4.357, 20.499], [6.38, 7.542, 19.658], [2.098, 0.951, 22.763], [9.83, 6.209, 24.533], [8.675, 2.656, 20.742], [8.46, 2.715, 23.056], [3.215, 9.702, 23.062], [8.791, 4.405, 18.844], [7.376, 9.533, 19.476], [7.206, 9.804, 17.39], [9.873, 4.463, 22.571], [2.102, 7.949, 22.77], [7.346, 4.468, 22.776], [2.098, 4.45, 22.765], [0.48, 0.872, 16.218], [9.832, 2.711, 24.527], [5.877, 7.958, 24.169], [3.214, 2.702, 23.057], [2.315, 2.93, 17.076], [3.02, 5.943, 16.896], [0.718, 2.631, 20.731], [4.017, 1.603, 15.64], [10.2, 7.029, 16.718], [3.721, 1.255, 18.884], [3.037, 7.916, 19.084], [6.827, 5.888, 14.689], [3.784, 7.672, 15.8], [2.295, 8.652, 14.776], [0.987, 4.361, 18.92], [1.17, 1.356, 13.68], [9.122, 0.044, 16.66], [0.908, 6.174, 20.712], [1.171, 0.971, 18.914], [3.202, 5.464, 11.97], [5.343, 0.638, 17.133], [0.917, 3.873, 14.146], [8.102, 9.31, 12.832], [2.184, 0.288, 15.159], [4.113, 3.947, 12.382], [3.865, 3.832, 16.257], [0.604, 6.225, 15.37], [6.275, 9.405, 13.862], [4.178, 4.224, 14.323], [8.781, 8.068, 18.991]]}, "structure_after_r2SCAN": {"cell_angstrom": [10.5, 10.5, 30.0], "elements": "Si O O O O Si O Si O O O O O O O O Si O O O O Si Si O Si Si Si Si O O O O O O O O O Si O O O Si Si O O O Si O Si Si Si Si O O Si O O O O O O O Si Si O O Si Si O Si O O Hf O O O Hf O O Hf O Hf Hf Hf O O O Hf Hf Hf O O O O O O O O O O O Hf O Hf Hf O O O Hf Hf O Hf O Hf O O O O O Hf Hf O O O O O Hf O O O O Hf Hf O Hf O O O O O O O Hf Hf O O O O Ga O O O Pa O O O Pa O O O Pa O O Pa Ga Pa O Pa O O", "tags": "11111001100110100000000001110111011111111100100110011011011010110000000121211111112121121212121212212222112111111121222221222111221221112222122211111111111111111111111111", "positions_angstrom": [[1.654, 9.452, 11.566], [5.654, 2.96, 17.26], [10.104, 8.903, 16.122], [2.159, 7.949, 11.324], [4.058, 0.287, 10.444], [8.188, 0.898, 7.056], [1.486, 5.811, 5.407], [3.854, 0.864, 11.926], [9.237, 5.2, 13.953], [5.612, 6.841, 7.404], [10.018, 4.666, 8.666], [8.122, 3.234, 10.325], [5.017, 9.733, 18.562], [2.063, 1.444, 8.027], [8.942, 9.039, 10.403], [3.98, 1.221, 6.078], [5.26, 0.381, 6.649], [0.76, 6.857, 7.722], [5.217, 0.581, 8.25], [10.128, 4.132, 6.16], [8.543, 2.496, 7.383], [6.962, 6.324, 8.202], [1.515, 7.2, 6.316], [6.756, 0.891, 6.244], [4.861, 9.972, 9.358], [1.977, 6.318, 11.459], [9.39, 2.282, 10.738], [7.145, 7.056, 15.756], [9.312, 0.175, 6.082], [3.335, 2.345, 12.112], [7.503, 5.171, 12.055], [0.822, 6.132, 12.598], [3.102, 7.544, 6.53], [8.87, 0.929, 11.468], [5.193, 0.519, 12.771], [2.745, 10.259, 12.511], [6.272, 9.415, 10.019], [0.131, 2.667, 13.457], [1.516, 10.314, 10.203], [10.368, 1.749, 9.52], [6.678, 5.452, 9.562], [7.87, 2.402, 15.055], [1.259, 4.335, 6.121], [4.125, 8.691, 8.665], [1.458, 5.766, 10.021], [7.865, 5.227, 7.337], [2.407, 1.551, 6.397], [0.201, 9.533, 12.287], [7.691, 5.002, 13.632], [0.943, 5.465, 8.544], [9.067, 4.085, 7.415], [7.743, 9.151, 9.335], [8.403, 6.56, 16.719], [0.387, 9.993, 7.946], [9.211, 9.873, 11.75], [9.319, 2.195, 14.334], [1.448, 0.438, 5.701], [5.799, 7.036, 16.658], [5.592, 3.664, 11.234], [7.754, 7.709, 8.635], [10.232, 3.032, 11.922], [8.077, 10.421, 8.401], [6.947, 4.35, 10.749], [0.329, 5.462, 13.976], [0.643, 8.482, 5.764], [5.111, 9.277, 6.325], [0.287, 9.986, 6.323], [4.492, 8.036, 7.208], [2.027, 2.975, 5.663], [0.948, 0.635, 8.947], [1.867, 4.512, 7.624], [7.138, 3.587, 14.264], [8.578, 9.864, 22.852], [8.152, 2.429, 16.683], [4.697, 9.858, 24.338], [6.114, 2.909, 20.453], [10.29, 0.984, 20.206], [6.692, 1.144, 18.95], [9.173, 0.599, 18.571], [2.324, 6.182, 18.854], [0.647, 7.199, 18.188], [4.772, 8.301, 20.223], [0.743, 1.103, 23.949], [2.616, 10.087, 18.881], [7.463, 1.116, 22.568], [8.861, 6.295, 20.623], [7.506, 8.498, 15.138], [5.994, 1.11, 23.962], [7.869, 6.373, 18.788], [3.335, 6.349, 22.858], [0.94, 9.61, 20.097], [1.888, 9.851, 24.376], [2.926, 10.002, 16.888], [4.697, 6.352, 24.339], [6.437, 4.95, 19.065], [1.89, 6.348, 24.376], [6.144, 9.885, 20.829], [7.142, 6.364, 24.39], [1.892, 2.849, 24.375], [4.897, 7.846, 14.047], [4.747, 4.608, 22.374], [0.745, 8.101, 23.953], [4.743, 1.106, 22.377], [0.744, 4.601, 23.952], [2.256, 2.867, 19.029], [5.008, 9.798, 15.503], [4.7, 2.86, 24.331], [3.667, 4.494, 18.682], [7.456, 3.106, 18.823], [10.332, 7.958, 20.201], [3.89, 6.347, 20.611], [5.122, 1.097, 20.351], [3.564, 10.009, 20.729], [10.232, 4.514, 20.228], [9.99, 1.115, 22.365], [3.565, 2.887, 20.74], [9.994, 8.109, 22.369], [4.747, 8.1, 22.38], [9.947, 9.864, 24.323], [5.994, 4.611, 23.964], [8.58, 6.364, 22.858], [7.122, 0.937, 14.967], [7.465, 8.112, 22.572], [7.143, 2.862, 24.384], [7.14, 9.862, 24.381], [8.916, 9.868, 20.781], [4.866, 4.492, 20.285], [6.5, 7.688, 19.503], [2.216, 1.101, 22.561], [9.949, 6.359, 24.331], [8.8, 2.768, 20.485], [8.578, 2.865, 22.853], [3.333, 9.852, 22.859], [8.916, 4.576, 18.64], [7.489, 9.668, 19.297], [7.304, 9.913, 17.23], [9.992, 4.612, 22.368], [2.221, 8.099, 22.568], [7.465, 4.618, 22.573], [2.217, 4.6, 22.562], [0.536, 0.894, 16.124], [9.951, 2.86, 24.325], [5.996, 8.108, 23.966], [3.333, 2.852, 22.854], [2.338, 3.07, 16.921], [3.076, 6.107, 16.745], [0.826, 2.794, 20.551], [4.025, 1.733, 15.541], [10.277, 7.163, 16.579], [3.835, 1.386, 18.714], [3.175, 8.06, 18.838], [6.891, 6.079, 14.501], [3.855, 7.908, 15.884], [2.35, 8.81, 14.76], [1.104, 4.524, 18.748], [1.117, 1.416, 13.589], [9.144, 0.122, 16.455], [1.022, 6.328, 20.535], [1.284, 1.12, 18.766], [3.313, 5.547, 11.834], [5.417, 0.784, 17.022], [0.926, 3.939, 14.086], [8.136, 9.409, 12.833], [2.243, 0.418, 15.038], [4.134, 3.997, 12.293], [3.923, 3.953, 16.14], [0.676, 6.295, 15.288], [6.254, 9.488, 13.728], [4.206, 4.275, 14.185], [8.886, 8.2, 18.79]]}, "run_times": ["melt and quench of 2 cells with the learned potential PET-MAD, 64 runs (170 atoms): 2,707 to 6,638 s each on 4 vCPUs (AMD EPYC, Intel Xeon).", "r²SCAN relaxation, 128 runs (170 atoms): 291 to 1,567 s each on 16 vCPUs (AMD EPYC, Intel Xeon).", "HSE06 single point, 4 runs (170 atoms): 476 to 1,054 s each on 16 vCPUs (AMD EPYC, Intel Xeon)."]}